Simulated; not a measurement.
{"formula": "Mg2Pd9Te", "space_group": "P4/mmm", "property": "relaxed structure and formation energy", "method": {"name": "r²SCAN", "program": "dft", "known_error": "On alloys and other crystals with few anions or none in our tests, it missed measured formation enthalpies by 0.05 eV per atom and volumes by 1.5% on average. Its competing phases and elements may have used any of our builds. Put on one zero, their energies agreed within 0.13 meV per atom in nine of ten, but about one magnetic run in fifty ended in another state."}, "notes": ["A learned potential took the relaxation's first steps, and DFT finished it. No distortion of lower symmetry was looked for, except any that an order of spins or orbitals brings, so the crystal may be unstable against one.", "The values with spin–orbit coupling rest on a further run, with no atom moved. All the others leave it out.", "The hull is built from a list of measured and predicted phases of these elements, in the same method. Most of those were relaxed by a learned potential and then loosely by DFT, which in a few left the potential's cell as it was.", "In our tests the cohesive energies of 22 transition metals missed by 0.4 eV per atom on average, and a compound carries its elements' errors in proportion.", "The states at the Fermi level are averaged over about 0.1 eV.", "A label such as Pd1 counts that element's sites, in the structure's order.", "The formation energy is relative to hcp Mg, fcc Pd (ferromagnetic in r²SCAN, unlike the real metal; the moments lower that metal by about 10 meV per Pd atom) and trigonal Te.", "Our list of phases has no other structure of this formula, so none was compared."], "structure": {"cell": {"a": 3.967, "c": 11.942}, "sites": [["Mg", "2g", 0, 0, 0.3393], ["Pd", "1c", 0.5, 0.5, 0], ["Pd", "2e", 0, 0.5, 0.5], ["Pd", "2h", 0.5, 0.5, 0.3356], ["Pd", "4i", 0, 0.5, 0.1721], ["Te", "1a", 0, 0, 0]], "relaxed_in": "r²SCAN", "before_relaxation": {"source": "a calculated one from the Alexandria database", "space_group": "P4/mmm", "cell": {"a": 4, "c": 12.058}, "sites": [["Mg", "2g", 0, 0, 0.3392], ["Pd", "1c", 0.5, 0.5, 0], ["Pd", "2e", 0, 0.5, 0.5], ["Pd", "2h", 0.5, 0.5, 0.3349], ["Pd", "4i", 0, 0.5, 0.1714], ["Te", "1a", 0, 0, 0]]}}, "values": {"formation_energy_eV_per_atom": -0.38, "energy_above_hull_meV_per_atom": 53, "cohesive_energy_eV_per_atom": 3.93, "band_gap_eV": 0.0, "states_at_fermi_level_per_eV_per_atom": 0.84, "unenhanced_sommerfeld_coefficient_mJ_per_K2_per_mol_of_atoms": 1.97, "density_g_per_cm3": 10.02, "volume_Å3_per_atom": 15.66, "magnetic_order": "none", "list_of_orders": [{"order": "parallel spins", "energy_meV_per_magnetic_atom": -0.3}, {"order": "no moments", "energy_meV_per_magnetic_atom": 0}], "formation_energy_with_spin_orbit_eV_per_atom": -0.375, "band_gap_with_spin_orbit_eV": 0.0, "states_at_fermi_level_with_spin_orbit_per_eV_per_atom": 0.84, "dimensions_of_bonding": 3, "is_polar": false, "nearest_neighbours_Å": {"Mg–Pd": 2.76, "Pd–Pd": 2.78, "Pd–Te": 2.81}, "neighbours": {"Mg": "12 Pd (4 at 2.76 and 8 at 2.81 Å) [cuboctahedron]", "Pd1": "4 Te at 2.81 Å and 8 Pd at 2.86 Å", "Pd2": "4 Mg at 2.76 Å and 8 Pd (4 at 2.79 and 4 at 2.81 Å) [cuboctahedron]", "Pd3": "8 Pd (4 at 2.78 and 4 at 2.79 Å) and 4 Mg at 2.81 Å [cuboctahedron]", "Pd4": "8 Pd (2 at 2.78, 4 at 2.81 and 2 at 2.86 Å), 2 Mg at 2.81 Å and 2 Te at 2.86 Å", "Te": "12 Pd (4 at 2.81 and 8 at 2.86 Å) [TePd₁₂ cuboctahedron]"}, "shortest_distances_of_other_pairs_Å": {"Mg–Mg": 3.84}, "lowest_mixture_of_other_formulas": [{"formula": "MgPd5Te", "space_group": "P4/mmm", "share_of_atoms": 0.583, "formation_energy_eV_per_atom": -0.465, "structure_is_from": "OQMD"}, {"formula": "MgPd5", "space_group": "Cmmm", "share_of_atoms": 0.25, "formation_energy_eV_per_atom": -0.334, "structure_is_from": "Alexandria"}, {"formula": "MgPd3", "space_group": "I4/mmm", "share_of_atoms": 0.167, "formation_energy_eV_per_atom": -0.471, "structure_is_from": "the Materials Project"}], "energy_above_that_mixture_meV_per_atom": 53}, "notes_on_the_results": {"notes": ["Through its 4 Te, Pd1 shares edges with 12 Pd, and corners with 20 Pd (Pd–Te–Pd 119 to 180°). Through its 2 Te, Pd4 shares edges with 3 Pd, and corners with 16 Pd (Pd–Te–Pd 59 to 180°). That count leaves out Mg.", "This is the lowest state found from 11 collinear starts. The list's distances and energies, per magnetic atom, are from rougher runs with fewer k-points, on the structure relaxed from parallel spins. With the two compared states relaxed and with the full k-points, the lowest of them loses its moments. The atoms that count as magnetic here are 8/9 of the Pd."]}, "run_times": {"relaxation_and_ground_state": ["The learned potential PET-MAD, first guess at the structure, which DFT may not use (12 atoms): 13 s on 4 vCPUs (AMD EPYC).", "r²SCAN single point, 17 runs (12 atoms): from 11 s (50 k-points, spin-polarised) to 56 s (243 k-points, spin-polarised, light settings) on 4 vCPUs (Intel Xeon), summing to 10 min.", "r²SCAN single point, 9 runs (spin-polarised): from 14 s (12 atoms, 243 k-points, light settings) to 77 s (24 atoms, 128 k-points, light settings) on 16 vCPUs, summing to 5.2 min.", "r²SCAN relaxation (12 atoms, 196 k-points, 5 steps): 19 s on 16 vCPUs (Intel Xeon).", "r²SCAN single point with band energies (12 atoms, 256 k-points, bands at 126 k-points): 17 s on 16 vCPUs (Intel Xeon).", "r²SCAN single point with density of states (12 atoms, 150 k-points, 1,200-point k-mesh for the density of states): 8 s on 16 vCPUs (AMD EPYC).", "r²SCAN+SOC single point with density of states (12 atoms, 150 k-points, 1,200-point k-mesh for the density of states): 34 s on 16 vCPUs (Intel Xeon).", "Together these used 2.4 vCPU-hours."]}}